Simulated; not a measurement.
{"formula": "Ba3TaO6", "space_group": "C2/m", "property": "surface energy and work function", "of": {"face": "(1 1 1)", "termination": "O, with O at 0.56 Å, O at 1.09 Å and Ba at 1.43 Å beneath it as cut"}, "method": {"name": "r²SCAN on a slab", "program": "dft", "known_error": "In our r²SCAN tests on four faces of Fe and Ni, work functions were 0.25 to 1.0 eV too low, and Fe's mean surface energy matched measurement; other magnets' are untested."}, "notes": ["The slab was started in the crystal's magnetic order, and no other was tried at the face.", "The surface stress is rough: in our test on one face of a metal, it went from 0.8 to 1.9 N/m with the mesh and the thickness.", "The cut parts a slightly buckled plane of atoms, and a face that ends in the whole plane can have very different values.", "The cut breaks 11.0 Ba–O (2.59 to 3.19 Å) and 3.7 Ta–O (2.01 Å) bonds per nm², besides 3.7 Ba–O (3.45 Å) contacts, for the two new faces together.", "The slab is bare and stoichiometric. A learned potential (PET-OMat) chose its cut and starting positions, from which r²SCAN relaxed it, with its middle held. A reconstruction may have been missed, and no other thickness was tried.", "The values leave out spin–orbit coupling.", "The remaining notes are on the crystal's structure and ground state.", "r²SCAN can give a metal moments that are too large, or that the real one lacks, and can choose the wrong order."], "caution": "Some of these results are doubtful; see the notes after them.", "structure": {"cell": {"a": 10.619, "b": 6.17, "c": 6.361, "beta": 122.88}, "sites": [["Ba", "2a", 0, 0, 0], ["Ba", "4i", 0.2412, 0, 0.7218], ["Ta", "2d", 0, 0.5, 0.5], ["O", "4i", 0.2928, 0, 0.1888], ["O", "8j", 0.064, 0.2738, 0.3538]], "relaxed_in": "r²SCAN", "starting_structure": "a calculated one from the Alexandria database", "slab": {"atoms": 40, "thickness_A": 12.9, "surface_cell": {"a": 6.14, "b": 8.86, "gamma": 90.7}}}, "values": {"surface_energy_J_per_m2": 0.48, "work_function_eV": 4.95, "tensile_surface_stress_averaged_over_directions_N_per_m": 0.1, "outer_atoms_move_out_from_slab_middle_A": {"O": -0.49}}, "ground_state": {"method": "r²SCAN", "program": "dft", "energy_above_hull_meV_per_atom": 104, "magnetic_order": "ferromagnetic", "kind_of_order_is_decided_in_this_method": false}, "notes_on_the_results": {"notes": ["Relaxed in a learned potential, the crystal itself gains a little by distorting, which may have lowered this surface energy by up to 0.03 J/m².", "Another cut of this face, which the learned potential puts about as low or lower, wasn't calculated to the end or failed a check.", "The remaining notes are on the crystal's structure and ground state.", "The magnetic order is undecided, since the lowest states are too close to rank with confidence.", "The crystal's carriers and moments are those of holes in its anions' p bands. A functional without exact exchange spreads such holes too far, and so can a hybrid on the same symmetric structure. A real crystal would probably trap them, on single anions or in bonds between two, and not be a magnetic metal."]}, "run_times": {"this_property": ["The learned potential PET-OMat, first guess at the structure, which DFT may not use (10 atoms): 10 s on 4 vCPUs (AMD EPYC).", "The learned potential PET-OMat, screening and relaxations of candidate slabs, 4 runs (at most 96 atoms): from 2.0 min (1 face) to 7.7 min (13 faces) on 16 vCPUs, summing to 14 min.", "r²SCAN relaxation in a fixed cell, 5 runs (spin-polarised, cell with vacuum): from 2.2 min (40 atoms, 30 k-points, 8 steps) to 5.9 min (40 atoms, 24 k-points, 12 steps) on 16 vCPUs (AMD EPYC), summing to 17 min.", "r²SCAN single point, 6 runs: from 73 s (40 atoms, 63 k-points, cell with vacuum) to 4.7 min (40 atoms, 54 k-points, spin-polarised, cell with vacuum) on 16 vCPUs (AMD EPYC), summing to 16 min.", "r²SCAN single point, 2 runs (10 atoms, 1,323 k-points): 1.9 min and 5.5 min (spin-polarised) on 4 vCPUs (Intel Xeon Platinum 8488C).", "r²SCAN single point with band energies, 2 runs (40 atoms, cell with vacuum): 87 s (63 k-points, bands at 20 k-points) and 4.8 min (54 k-points, bands at 17 k-points, spin-polarised) on 16 vCPUs (AMD EPYC).", "Together these used 15 vCPU-hours.", "These runs were for 4 cuts of its faces together."]}}